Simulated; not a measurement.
{"formula": "Hg2SiO4", "space_group": "Fddd", "property": "spin–orbit splittings at the band edges", "method": {"name": "r²SCAN with spin–orbit coupling", "program": "dft", "known_error": "In our tests on 11 semiconductors with no atom heavier than tellurium, r²SCAN's split-off energies were typically 5% under the measured ones (in Carrier and Wei, arXiv:cond-mat/0403409), while its gaps are usually too narrow, and its spin splittings have had only one test against measurement (Sakano et al., arXiv:1205.3005)."}, "notes": ["The bands, and so the gap, were made self-consistent with spin–orbit coupling, with no atom moved.", "The crystal has an inversion, which with time reversal keeps every level twofold, so no band's spins are split.", "The remaining notes are on the crystal's structure and ground state.", "The gap in r²SCAN+rVV10 is typically 20 to 30% too narrow, by our tests."], "structure": {"origin_choice": 2, "cell": {"a": 6.513, "b": 10.527, "c": 11.255}, "sites": [["Hg", "16f", 0.125, 0.4463, 0.125], ["Si", "8a", 0.125, 0.125, 0.125], ["O", "32h", 0.0141, 0.2788, 0.4559]], "relaxed_in": "r²SCAN+rVV10", "starting_structure": "a calculated one from the Materials Project"}, "values": {"r²SCAN_gap_without_the_coupling_eV": 1.86, "r²SCAN_gap_with_the_coupling_eV": 1.87, "valence_top_at": "Γ", "conduction_bottom_at": "Γ", "valence_spin_splitting_meV": 0, "valence_spin_splitting_coefficient_α_eV_Å": 0, "conduction_spin_splitting_meV": 0, "conduction_spin_splitting_coefficient_α_eV_Å": 0}, "ground_state": {"method": "r²SCAN+rVV10", "program": "dft", "energy_above_hull_meV_per_atom": 11, "magnetic_order": "none"}, "notes_on_the_results": {"notes": ["Without the coupling, neither edge is a threefold level that lies clear of the other bands, so no split-off energy is given."]}, "run_times": {"this_property": ["r²SCAN single point, 2 runs (14 atoms): 6 s (45 k-points) and 13 s (6×6×6 k-mesh) on 4 vCPUs (AMD EPYC).", "r²SCAN single point with band energies, 2 runs (14 atoms, 45 k-points): 7 s (bands at 4 k-points) and 12 s (bands at 57 k-points) on 4 vCPUs (AMD EPYC).", "r²SCAN+SOC single point with band energies (14 atoms, 45 k-points, with a search for the band edges over many further k-points): 11 s on 16 vCPUs (AMD EPYC).", "Together these used 5.5 vCPU-minutes."]}}